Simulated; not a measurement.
{"formula": "H2Te", "space_group": "P2_1/m", "property": "optical response and colour of a metal", "method": {"name": "r²SCAN+rVV10", "program": "dft", "known_error": "In our tests on 21 metals, its reflectance near 633 nm missed the measured one by 4 percentage points in the median, but by 19 to 28 in copper, TiN and AuAl₂, and in an earlier test by 38 in VN."}, "notes": ["The spectrum is that of independent particles, without local fields or spin–orbit coupling. The free electrons' damping isn't calculated, but taken as 0.1 eV. The transitions between bands are smeared by 0.1 eV, and their lifetimes, which would smooth peaks and dips, are left out.", "Local fields would change ε most for light polarised perpendicular to its layers.", "The lowest plasmon is taken as the first energy at which ε₁ rises through zero with an ε₂ under 2, or under 5 if that zero is sharp. The strongest peak of energy loss can lie far higher."], "values": {"unscreened_plasma_energy_of_free_electrons_eV": 5.87, "least_unscreened_plasma_energy_over_polarisations_eV": 0.17, "polarisation_of_plasmon_and_onset": "in the direction in which the crystal conducts best", "lowest_plasmon_eV": 4.81, "interband_onset_eV": 0.34, "width_of_clear_window_above_plasmon_eV": 1.19, "reflectance_percent": {"450 nm": 41, "550 nm": 46, "633 nm": 64, "650 nm": 64}, "permittivity_at_633_nm": {"ε1": -5.8, "ε2": 0.98}, "dip_in_reflectance": {"wavelength_nm": 520, "reflectance_percent": 36}, "interband_ε2": {"0.5 eV": 19, "0.75 eV": 13, "1 eV": 3.8, "1.25 eV": 1.8, "1.5 eV": 1.0, "2 eV": 0.5, "3 eV": 0.6, "5 eV": 0.52}, "plasmonic_quality_−ε1/ε2_at_633_nm": 5.9, "colour_CIELAB": {"L*": 76, "a*": 16, "b*": 9, "C*": 18}, "sunlight_absorbed_by_an_opaque_piece_percent": 41, "daylight_through_a_10_nm_film_percent": 74, "width_of_hyperbolic_range_eV": 5.77, "absorption_of_a_small_sphere_in_water_um2_per_um3": {"400 to 700 nm": 15, "700 to 1350 nm": 1.5}, "mean_interband_ε2_from_800_to_2500_nm": 8.4}, "structure": {"cell": {"a": 3.11, "b": 5.395, "c": 6.882, "beta": 91.54}, "sites": [["H", "2e", 0.0671, 0.25, 0.1283], ["H", "2e", 0.9132, 0.25, 0.0432], ["Te", "2e", 0.5034, 0.25, 0.5819]], "relaxed_in": "r²SCAN+rVV10", "starting_structure": "a calculated one from the Alexandria database"}, "ground_state": {"method": "r²SCAN+rVV10", "program": "dft", "energy_above_hull_meV_per_atom": 62, "magnetic_order": "none"}, "notes_on_the_results": {"notes": ["A reflectance is a flat surface's at normal incidence, and the colour is that of its mirror reflection in daylight. They and ε are means over polarisations. The film is free-standing, and the sunlight is AM1.5G. The sphere is far smaller than the wavelength, and a value for a range is a mean over photon energy. The dip is the lowest clear local minimum from 390 to 750 nm, and its place is only rough.", "The crystal is so anisotropic that the film is calculated from the whole tensor of ε, and not from its mean. The film's value is the daylight that passes through flat grains which are much wider than the wavelength, averaged over all their orientations, for unpolarised light that falls face on. A single crystal 10 nm thick would pass 49 to 92%, depending on its orientation. A film whose grains are far smaller than its thickness would pass 67%, by Bruggeman's effective medium. We haven't tested either model of the grains against a measured film, and grains of a size between them can give a value outside both.", "The free electrons' plasma energy is 5.87 eV (8.0 along a, 6.2 along b and 0.2 along c). The plasmon is given for light polarised in the direction in which the crystal conducts best. With the transitions between bands, the lowest plasmon lies at 4.81 eV, where that polarisation's ε₁ rises through zero and ε₂, with the free electrons' part, is 0.24.", "Up to 8 eV, the mean ε₂ of the transitions between bands has local peaks of 31 at 0.6 eV, 8.5 at 3.4 eV and 5.5 at 7.5 eV. For light polarised in the direction in which the crystal conducts best, the ε₂ of the transitions between bands first reaches 1 at 0.34 eV. It stays under 1 from the plasmon up to 6.00 eV, which is a clear window of 1.19 eV.", "At 633 nm, by axis, ε is −17 + 1.7i along a, −4.1 + 0.86i along b and 4.0 + 0.34i along c. Depending on the polarisation, the reflectance runs from 11 to 95%, a contrast of 84 points.", "Between 0.5 and 5 eV, a small sphere of it in water absorbs with its most prominent peak at 3.47 eV, where its cross-section for each volume is 376 μm² per μm³ and ε is −3.5 + 0.33i for the polarisation that absorbs most. The sphere's plasmon needs ε₁ near −3.5 and a small ε₂.", "From 0.3 eV, the lowest energy that is looked at, to 6.07 eV the crystal is hyperbolic: ε₁ is negative for one polarisation and positive for another, and in both larger in size than ε₂. The loss matters least at 2.92 eV, where ε is −6.2 + 0.51i along a and 11 + 0.47i along b. Its upper end is set by the negative ε₁, and just beyond it ε is −0.74 + 0.77i along b."]}, "run_times": {"this_property": ["r²SCAN+rVV10 single point with independent-particle optics (6 atoms, 528 k-points, 264-point k-mesh for the optics, 53 bands, k·p interpolation between the k-points): 20 s on 4 vCPUs (AMD EPYC)."]}}